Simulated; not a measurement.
{"formula": "Cr", "space_group": "Im-3m", "property": "a first look at the mean thermal expansion and, from orthorhombic up, each axis's", "method": {"name": "quasi-harmonic phonons in a learned potential, starting from the crystal as relaxed in r²SCAN", "program": "the learned potential PET-OMat", "settings": {"potential": "PET-OMat"}, "run_in": "PET-OMat", "by_quantity": ["bulk modulus: PET-OMat, Reuss's bound at 300 K, on a structure that the potential relaxed and DFT didn't", "Grüneisen parameter, linear thermal expansion: PET-OMat, quasi-harmonic to first order, on a structure that the potential relaxed and DFT didn't, at 300 K", "heat capacity: PET-OMat, quasi-harmonic to first order, at constant pressure, on a structure that the potential relaxed and DFT didn't, at 300 K", "mean linear thermal expansion: PET-OMat, quasi-harmonic to first order, on a structure that the potential relaxed and DFT didn't"], "in_general": "The potential, not DFT, relaxes the crystal, whose phonons are calculated with it pulled and pushed. Grüneisen's relation gives the expansion, at the volume of 0 K. A potential's phonons can change erratically with strain. Which axis expands most is often wrong. The potential gives the forces and stresses. Our own scripts relax the crystal and take its compliance and force constants by finite differences, phonopy interpolates those, and the scripts sum over the modes.", "caveats": ["This first-order formula was chosen here over the full quasi-harmonic one because it matched measured expansions better, and this crystal may have been among those compared."]}, "values": {"mean_linear_thermal_expansion_at_300_K_by_a_learned_potential_in_10⁻⁶/K": 7.9, "mean_linear_thermal_expansion_from_300_to_1000_K_by_a_learned_potential_in_10⁻⁶/K": 8.6, "mean_Grüneisen_parameter_at_300_K_by_a_learned_potential": 1.46, "thermal_pressure_coefficient_at_300_K_by_a_learned_potential_in_MPa/K": 4.58, "Reuss_bulk_modulus_at_300_K_by_a_learned_potential_in_GPa": "188.0 (and 200.8 at 0 K without vibrations)", "heat_capacity_at_constant_pressure_at_300_K_by_a_learned_potential_in_J/(K·mol_of_atoms)": 22.2, "thermal_expansion_along_a_at_300_K_by_a_learned_potential_in_10⁻⁶/K": 7.9, "thermal_expansion_along_b_at_300_K_by_a_learned_potential_in_10⁻⁶/K": 7.9, "thermal_expansion_along_c_at_300_K_by_a_learned_potential_in_10⁻⁶/K": 7.9}, "structure": {"cell": {"a": 2.961}, "sites": [["Cr", "2a", 0, 0, 0]], "relaxed_in": "r²SCAN", "starting_structure": "a measured one from the Crystallography Open Database"}, "notes_on_the_results": {"notes": ["Thermal expansion, quasi-harmonic to first order, in the learned potential PET-OMat, which learned PBE. The potential itself relaxed the crystal, to 11.58 Å³ per atom (11% less than in r²SCAN), and every value here is for that structure, which DFT didn't relax. The phonons are on a dense mesh, with the crystal pulled and pushed a little. It leaves out electrons, spins, defects, melting and other changes of phase, and any anharmonicity beyond the modes' shift with strain. PET-OMat takes no spins as input, and learned mostly from parallel ones.", "Structure as PET-OMat, and not DFT, relaxed it: {\"group\": \"Im-3m\", \"cell\": {\"a\": 2.851}, \"sites\": [[\"Cr\", \"2a\", 0, 0, 0]]} Neighbours: Cr has 14 Cr (8 at 2.47 and 6 at 2.85 Å).", "At 300 K the mean linear coefficient is 7.9 × 10⁻⁶/K. The mean coefficient is 3.2 at 100 K, 6.7 at 200 K, 8.3 at 400 K, 8.6 at 500 K, 8.8 at 700 K, 8.9 at 1000 K and 8.9 at 1300 K, and averages 8.6 from 300 to 1000 K. The modes and the stiffness are kept as at 0 K, so a real crystal's coefficient usually rises further when hot.", "At 300 K the coefficient is the mean Grüneisen parameter, 1.46, times the heat capacity, 3.14 J/(K cm³), over three times the bulk modulus, 193.8 GPa by Reuss's bound, all at the volume that zero-point motion gives at 0 K. The first two multiply to the thermal pressure coefficient, by which the pressure rises at fixed volume: 4.58 MPa/K.", "The lowest third of the modes, at 189 cm⁻¹ on average, have a Grüneisen parameter of 1.29, and add 2.5 × 10⁻⁶/K to the mean coefficient. For the middle third (260 cm⁻¹) those are 1.36 and 2.4, and for the highest (313 cm⁻¹) 1.75 and 3.0.", "Zero-point motion changes the static crystal's volume by +0.50%, and warming to 300 K by a further +0.41%. That takes the bulk modulus from the static crystal's 200.8 GPa to 188.0. The heat capacity at 300 K is 22.0 J/(K·mol of atoms) at constant volume, and 22.2 at constant pressure."]}, "run_times": {"this_calculation": ["The learned potential PET-OMat, relaxation (1 atom): 11 s on 4 vCPUs (AMD EPYC).", "The learned potential PET-OMat, relaxation, and quasi-harmonic phonons in supercells (1-atom unit cell): 22 s on 4 vCPUs (AMD EPYC).", "Together these used 2.2 vCPU-minutes."]}}